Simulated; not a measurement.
{"fragment": "SiH4", "formula": "SiH4", "face": "tetragonal WSi₂(112)", "about": "Part of a network of reactions for the thermal atomic layer deposition of WSi2 on itself. The slab was cut from the crystal at rev-vdW-DF2's lattice (a = 3.226, c = 7.858 Å), and is 8.4 Å thick, with its lowest 57% of atoms held and Si outermost. In rev-vdW-DF2 it had the lowest surface energy of 19 endings of 9 low-index faces that aren't polar, each in its smallest cell, at chemical potentials midway between those of the film's equilibria with its two neighbouring solids. In rev-vdW-DF2's tests of this slab with Cl, CO and an adatom, a finer k-mesh than the energies' moved an energy of adsorption by up to 0.005 eV (0.3%), a wider cell (where the site was the same) by 0.04 eV (2.4%), and more held layers by 0.09 eV (5.5%), where the percentages are of those energies' mean size. Its outer atoms shift off their symmetric places, in patterns that lie within 0.02 eV a cell of one another. The film is taken to be this form of the crystal, though it may grow in another, or be amorphous.", "method": "Plane-wave PAW DFT. rev-vdW-DF2 made the structures and vibrations, from starts that learned potentials proposed, and r²SCAN+rVV10, optB88-vdW and RPBE are single points on those structures. optB88-vdW is close kin to rev-vdW-DF2, so their agreement shows little, and RPBE has no dispersion, so it binds large fragments too weakly. A star marks what is adsorbed. Each fragment is alone in its cell on a clean face, where a film that grows is crowded and rough. Energies are electronic, with no zero-point energy unless they say so. The slab is W24Si60, with its lowest 48 atoms held, in a cell of 1.24 nm² by 25 Å, with a dipole correction. Its k-mesh is 2×2 shifted for structures and 3×3 for energies, which are extrapolated from a Gaussian smearing of 0.2 eV. Each energy had a search for lower electronic states. rev-vdW-DF2's also tested for a magnet, and the other methods have spin only where it found one. Free molecules and solids were relaxed in rev-vdW-DF2 too, in cells and meshes of their own, and each method has one cutoff for them and the slab. Atoms count as bonded within 1.22 times the sum of their covalent radii plus 0.1 Å, and hollows of different stacking aren't told apart. Wavenumbers are with the slab held still, so by the reduced mass the stretch of a bond to one of its atoms is too low, by up to about half where that atom is much the lighter.", "search": "The learned potential PET-MAD relaxed 32 starts, which were made by bringing the free molecule down onto the face, so a form that lies behind a barrier isn't among them. It then tried 16 changes to the lowest. Another learned potential relaxed 96 more starts. DFT relaxed 5 of the proposed structures.", "known_errors": ["Against 9 binding energies of H, O and small molecules on Ru, Rh and Ir, derived from measurements, the mean absolute error was 0.33 eV (29% of the mean size) in rev-vdW-DF2, 0.49 (43%) in r²SCAN+rVV10, 0.33 (29%) in optB88-vdW and 0.29 (25%) in RPBE. In rev-vdW-DF2, all of them were too strong. RPBE's error is mostly that of NH₃ and two alkanes, which it binds too weakly or not at all. In rev-vdW-DF2, 7 differences between them of over 0.2 eV (0.61 on average) were 25% off, and 100% had the right sign. So rev-vdW-DF2 missed our pass mark (0.2 eV and 25%, with differences under 50% off and 85% right in sign). Trends between faces are barely tested. No measured case had a halogen, a precursor or a large ligand, or was on Mo or a compound.", "A random 75 early fragments were searched again, about three times as hard and from another seed. In rev-vdW-DF2 that found a state over 0.1 eV lower (3% of a mean formation energy) in 6 of them, by at most 0.8 eV. The larger ones among them had had about 50 to 65 starts on PET-MAD, where later ones have 112."], "adsorption_energy_eV": {"reaction": "SiH4(g) → SiH4*", "rev-vdW-DF2": -0.23, "r²SCAN+rVV10": -0.23, "optB88-vdW": -0.28, "RPBE": 0.1, "range": "0.38 eV, 181% of their mean size (0.05 eV without RPBE)", "signs": "differ, but only by RPBE's"}, "desorption": {"about": "Whole, by detailed balance with an ideal gas, assuming that every collision sticks with no barrier, on 15 sites a nm². It may react sooner. The adsorbate's atoms vibrate harmonically on a rigid slab, with imaginary modes and those under 50 cm⁻¹ raised to that, which understates the entropy of what is loosely bound.", "°C": [200, 300, 400], "rev-vdW-DF2_zero_point_change_on_adsorbing_eV": 0.02, "free_energy_of_adsorption_at_10_Pa_eV": {"rev-vdW-DF2": [0.69, 0.86, 1.03], "r²SCAN+rVV10": [0.69, 0.86, 1.04], "optB88-vdW": [0.64, 0.81, 0.99]}, "log10_rate_constant_per_s": {"rev-vdW-DF2": [11.5, 11.7, 11.8], "r²SCAN+rVV10": [11.5, 11.7, 11.8], "optB88-vdW": [11.0, 11.3, 11.5], "range": [0.5, 0.4, 0.3]}, "unbound_at_this_structure_or_too_weakly_bound_for_a_rate_in": ["RPBE"]}, "in_rev-vdW-DF2": {"bonded": "no bond to the slab", "bonds_to_the_slab_Å": "none, and the nearest contact is 2.97 Å", "own_bonds_Å": {"Si1–H2": 1.49, "Si1–H3": 1.49, "Si1–H4": 1.49, "Si1–H5": 1.49}, "bader_charge_e": -0.03, "bader_charges_e": {"Si1": 2.61, "H2": -0.66, "H3": -0.66, "H4": -0.66, "H5": -0.66}, "work_function_eV": {"clean": 4.63, "with_it": 4.6}, "largest_move_of_a_slab_atom_Å": 0.03, "wavenumbers_cm-1": "36 41 61 72 131 143 864 875 878 936 936 2151 2157 2168 2175", "structure_Å": "Si1 0.00 0.00 3.16; H2 -0.37 0.54 4.50; H3 -0.75 -1.27 2.91; H4 1.46 -0.27 3.11; H5 -0.36 1.00 2.11"}, "run_times": ["a search for a fragment's poses with the learned potential PET-MAD (89 atoms): 140 s on 16 vCPUs (AMD EPYC).", "relaxations with a learned potential, and not DFT (89 atoms): 9 s on one shared H100.", "rev-vdW-DF2 relaxation of a slab, 6 runs (84 to 89 atoms): 26 to 251 s each on 16 vCPUs (AMD EPYC).", "rev-vdW-DF2 single point on a slab, with a search for lower electronic states, 3 runs (84 to 89 atoms): 16 to 256 s each on 16 vCPUs (AMD EPYC).", "r²SCAN+rVV10 single point on a slab, with a search for lower electronic states, 2 runs (84 to 89 atoms): 82 to 147 s each on 16 vCPUs (AMD EPYC).", "optB88-vdW single point on a slab, with a search for lower electronic states, 2 runs (84 to 89 atoms): 29 to 47 s each on 16 vCPUs (AMD EPYC).", "RPBE single point on a slab, with a search for lower electronic states, 2 runs (84 to 89 atoms): 19 to 46 s each on 16 vCPUs (AMD EPYC).", "rev-vdW-DF2 force constants of an adsorbate by finite differences in the DFT code (89 atoms): 308 s on 16 vCPUs (AMD EPYC)."]}